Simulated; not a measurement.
{"formula": "MgS", "space_group": "R3m", "property": "surface energy and band edges", "of": {"face": "(1 0 -1 1)", "terminations": ["half a plane of S, with Mg at 1.23 Å beneath it as cut", "half a plane of S, with Mg at 0.22 Å, S at 0.58 Å, Mg at 0.79 Å and S at 1.44 Å beneath it as cut"]}, "method": {"name": "r²SCAN on a slab", "program": "dft"}, "notes": ["The cut leaves half of one plane on each side, and a face that ends in a whole plane can have very different values.", "The cut breaks 9.5 Mg–S (2.45 to 2.46 Å) bonds per nm², for the two new faces together.", "The slab's two sides differ, so its energy and stress are their means, and any pair of numbers is in the order of the terminations.", "The slab is bare and stoichiometric. A learned potential (PET-OMat) chose its cut.", "The remaining notes are on the crystal's structure and ground state.", "The gap in r²SCAN is typically 20 to 30% too narrow, by our tests."], "caution": "Some of these results are doubtful; see the notes after them.", "structure": {"cell": {"a": 4.015, "c": 39.012}, "sites": [["Mg", "3a", 0, 0, 0], ["Mg", "3a", 0, 0, 0.1662], ["Mg", "3a", 0, 0, 0.4164], ["Mg", "3a", 0, 0, 0.5831], ["S", "3a", 0, 0, 0.1033], ["S", "3a", 0, 0, 0.3536], ["S", "3a", 0, 0, 0.5201], ["S", "3a", 0, 0, 0.937]], "relaxed_in": "r²SCAN", "starting_structure": "a calculated one from the Alexandria database", "slab": {"atoms": 80, "thickness_A": 17.3, "surface_cell": {"a": 8.03, "b": 13.21, "gamma": 98.7}}}, "values": {"mean_surface_energy_J_per_m2": null, "ionisation_energy_eV": null, "electron_affinity_eV": null}, "ground_state": {"method": "r²SCAN", "program": "dft", "energy_above_hull_meV_per_atom": 27, "magnetic_order": "none"}, "notes_on_the_results": {"notes": ["As cut, the slab has an electric field inside, from a polar cut or from charge that passes between its sides, and it wasn't relaxed. Another termination of this face needn't have one. Such a field tilts a slab's levels, and makes its energy depend on its thickness. So its figures are unreliable, and none is given as a value.", "The remaining notes are on the crystal's structure and ground state.", "The crystal lies 27 meV per atom above another structure of this formula, a measured one (COD 9008672) in space group Fm-3m."], "on_the_method": {"known_error": "None applies, since it gives no value."}}, "run_times": {"this_property": ["The learned potential PET-OMat, first guess at the structure, which DFT may not use (8 atoms): 12 s on 4 vCPUs (AMD EPYC).", "The learned potential PET-OMat, screening and relaxations of candidate slabs, 5 runs (at most 128 atoms): from 55 s (1 face) to 5.1 min (14 faces) on 16 vCPUs, summing to 9.7 min.", "r²SCAN relaxation in a fixed cell, 3 runs (cell with vacuum, 4 steps): from 23 s (32 atoms, 8 k-points) to 46 s (72 atoms, 6 k-points) on 16 vCPUs (Intel Xeon), summing to 1.8 min.", "r²SCAN single point, 21 runs: from 15 s (32 atoms, 10 k-points, cell with vacuum) to 7.2 min (80 atoms, 35 k-points, cell with vacuum) on 16 vCPUs, summing to 38 min.", "r²SCAN single point, 8 runs: from 11 s (8 atoms, 72 k-points) to 38 s (48 atoms, 2 k-points, cell with vacuum) on 4 vCPUs (Intel Xeon), summing to 2.7 min.", "r²SCAN single point with band energies (72 atoms, 6 k-points, bands at 17 k-points, cell with vacuum): 2.5 min on 16 vCPUs (Intel Xeon).", "r²SCAN single point with band energies (8 atoms, 49 k-points, bands at 1 k-point): 6 s on 4 vCPUs (Intel Xeon).", "HSE06 single point with band energies (8 atoms, 49 k-points, bands at 2 k-points): 26 s on 16 vCPUs (Intel Xeon).", "HSE06 single point (48 atoms, 2 k-points, cell with vacuum): 58 s on 16 vCPUs (Intel Xeon).", "Together these used 14 vCPU-hours.", "These runs were for 8 cuts of its faces together."]}}